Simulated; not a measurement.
{"formula": "YB6", "space_group": "Pm-3m", "property": "relaxed structure and ground state", "method": {"name": "vdW-DF2", "program": "VASP 6.6.1", "in_general": "The crystal is relaxed with density functional theory in VASP, a plane-wave PAW code, using vdW-DF2, a nonlocal van der Waals functional, with spin. DFT starts from a learned potential's guess (PET-MAD or PET-OMat) where that lies near the starting structure, and from the starting structure too where the guess goes far. A few collinear magnetic orders are tried wherever a moment survives, and the relaxation keeps the starting symmetry unless such an order lowers it. All this is at 0 K, for perfectly ordered crystals, without zero-point energy, spin–orbit coupling or a Hubbard U. VASP gives the energies, forces and stresses, and our own optimiser moves the atoms and the cell, with the stress corrected for the finite cutoff."}, "values": {"volume_Å3_per_atom": 10.02, "density_g_per_cm3": 3.64, "formation_energy_eV_per_atom": -0.415, "band_gap_eV": 0.0, "magnetic_order": "none"}, "structure": {"cell": {"a": 4.123}, "sites": [["Y", "1a", 0, 0, 0], ["B", "6f", 0.1992, 0.5, 0.5]], "relaxed_in": "vdW-DF2", "starting_structure": "a calculated one from the Materials Project", "before_relaxation": {"space_group": "Pm-3m", "cell": {"a": 4.09}, "sites": [["Y", "1a", 0, 0, 0], ["B", "6f", 0.1989, 0.5, 0.5]]}}, "notes_on_the_results": {"notes": ["Relaxed YB₆: space group Pm-3m, 7 atoms in the primitive cell, 10.02 Å³ per atom, 3.64 g/cm³", "Neighbours: Y has 24 B at 3.03 Å. B has 5 B (1 at 1.64 and 4 at 1.75 Å) and 4 Y at 3.03 Å.", "Formation energy: −0.415 eV per atom, from hcp Y (space group P6_3/mmc) and α-rhombohedral B (space group R-3m).", "Magnetism: no moments survive from a start with parallel spins.", "Band gap (vdW-DF2): none, so it is a metal. The density of states at the Fermi level, averaged over about 0.1 eV, is 0.13 per eV per atom."]}, "run_times": {"this_calculation": ["VASP, vdW-DF2 single point, 2 runs (7 atoms): 20 s (54 k-points, spin-polarised, light settings) and 29 s (686 k-points) on 16 vCPUs.", "The learned potential PET-OMat, finite-difference Hessian to precondition DFT's relaxation (7 atoms): 5 s on 4 vCPUs (AMD EPYC).", "VASP, vdW-DF2 relaxation (7 atoms, 256 k-points, 4 steps): 54 s on 16 vCPUs (Intel Xeon).", "VASP, vdW-DF2 single point with band energies (7 atoms, 686 k-points, bands at 78 k-points): 34 s on 16 vCPUs (Intel Xeon).", "Together these used 37 vCPU-minutes."]}}